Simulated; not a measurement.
{"formula": "Ni7Zn6Ge2", "space_group": "Fd-3m", "property": "Bader charges", "method": {"name": "r²SCAN, with Bader's analysis of the density", "program": "our DFT code", "known_error": "In our tests on over 100 crystals, our DFT code's and VASP's mean charges of an element differed by 0.01 e in the median, and by about 0.3 e at most, in perchlorates, where our DFT code's match a calculation with all the electrons."}, "notes": ["Sites are numbered by element in the order of the structure's list, and are given only where an element's atoms differ by 0.05 e or more.", "A Bader charge is not an oxidation state: in a salt it's usually smaller, and in an alloy it also counts how the atoms share the space.", "Our own script averages the atoms' charges, and gives any maximum of the density on a bond between two like atoms of a non-metal or metalloid to those atoms.", "Electrons between the atoms, as in an electride, count as an atom's unless the density has a maximum there."], "structure": {"origin_choice": 2, "cell": {"a": 11.364}, "sites": [["Ni", "8a", 0.125, 0.125, 0.125], ["Ni", "48f", 0.3754, 0.125, 0.125], ["Zn", "16c", 0, 0, 0], ["Zn", "32e", 0.2511, 0.2511, 0.2511], ["Ge", "16d", 0.5, 0.5, 0.5]], "relaxed_in": "r²SCAN", "starting_structure": "a calculated one from the Materials Project"}, "values": {"mean_charges_e": {"Ni": -0.23, "Zn": 0.28, "Ge": -0.04}, "charges_of_unlike_sites_e": {"Zn1": 0.23, "Zn2": 0.3}, "mean_basin_volumes_Å3": {"Ni": 12.0, "Zn": 11.3, "Ge": 15.9}}, "ground_state": {"method": "r²SCAN", "program": "our DFT code", "energy_above_hull_meV_per_atom": 22, "magnetic_order": "none"}, "run_times": {"this_property": ["Our DFT code, r²SCAN single point with Bader charges (30 atoms, 6×6×6 k-mesh): 61 s on 4 vCPUs (AMD EPYC)."]}}